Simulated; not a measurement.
{"formula": "V2O5", "space_group": "Pnma", "property": "effective masses", "method": {"name": "r²SCAN+rVV10 without spin–orbit coupling or phonons, as the bare bands' conductivity masses, averaged over each edge's carriers at 300 K", "program": "The DFT code and BoltzTraP2 26.3.1"}, "notes": ["The layers lie in the ab plane.", "By the lengths of its bonds it only just counts as layered, so the mass within its layers needn't be that of separate sheets.", "A carrier's mass is the harmonic mean over directions.", "The distance to the next band is the least at one k-point, among the states within 0.1 eV of the edge.", "Coordinates of k are in the reciprocal axes of the conventional cell.", "The remaining notes are on the crystal's structure and ground state.", "In our tests on thirteen oxides of pentavalent V, the gap in r²SCAN was from 13% narrower than the measured one to 30% wider, and more often wider."], "caution": "Some of these results are doubtful; see the notes after them.", "structure": {"cell": {"a": 9.897, "b": 3.555, "c": 9.849}, "sites": [["V", "4c", 0.0703, 0.25, 0.1064], ["V", "4c", 0.374, 0.25, 0.0168], ["O", "4c", 0.0711, 0.25, 0.5372], ["O", "4c", 0.2441, 0.25, 0.1437], ["O", "4c", 0.2882, 0.25, 0.8826], ["O", "4c", 0.4359, 0.25, 0.544], ["O", "4c", 0.4955, 0.25, 0.2523]], "relaxed_in": "r²SCAN+rVV10", "starting_structure": "a calculated one from the Materials Project"}, "values": {"electron_mass_mₑ": 3.6, "electron_masses_by_direction_mₑ": {"along b": 1.9, "along a": 3.8, "along c": 34}, "electron_mass_within_layers_mₑ": 2.5, "electron_density_of_states_mass_mₑ": 5.0, "effective_density_of_conduction_states_at_300_K_per_cm3": 2.8e+20, "conduction_bottom_at": "Γ", "distance_to_the_next_conduction_band_eV": 0.0, "hole_mass_mₑ": 4.5, "hole_masses_by_direction_mₑ": {"along a": 3.3, "along b": 4.3, "along c": 7.7}, "hole_mass_within_layers_mₑ": 3.7, "hole_density_of_states_mass_mₑ": 9.2, "effective_density_of_valence_states_at_300_K_per_cm3": 7e+20, "valence_top_at": "near k = (0, 0.32, 0.45)", "distance_to_the_next_valence_band_eV": 0.0}, "ground_state": {"method": "r²SCAN+rVV10", "program": "dft", "energy_above_hull_meV_per_atom": 26, "magnetic_order": "none"}, "notes_on_the_results": {"notes": ["Two bands meet at the valence top.", "The remaining notes are on the crystal's structure and ground state.", "The crystal lies 26 meV per atom above another structure of this formula, one from our own calculations in space group P4/n."], "on_the_method": {"known_error": "We have no test on bands as narrow as its electrons' and holes', whose masses depend strongly on the functional, and whose real carriers often hop as small polarons."}}, "run_times": {"this_property": ["r²SCAN+rVV10 single point with band energies, 5 runs (28 atoms, 32 k-points): from 11 s (bands at 36 k-points) to 33 s (bands at 320 k-points) on 16 vCPUs (AMD EPYC), summing to 2.0 min.", "r²SCAN+rVV10 single point with band energies (28 atoms, 32 k-points, bands at 1 k-point): 8 s on 4 vCPUs (AMD EPYC).", "BoltzTraP2, band interpolation and Boltzmann transport (28 atoms, 12 bands, 471 irreducible k-points): 5 s on 4 vCPUs (AMD EPYC).", "Together these used 33 vCPU-minutes."]}}